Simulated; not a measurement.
{"formula": "TaRu", "space_group": "Pm-3m", "property": "surface energy and work function", "of": {"face": "(1 1 1)", "termination": "half a plane of Ta, with Ru at 0.91 Å beneath it as cut"}, "method": {"name": "r²SCAN on a slab", "program": "dft"}, "notes": ["The cut leaves half of one plane on each side, and a face that ends in a whole plane can have very different values.", "The cut breaks 34.7 Ta–Ru (2.74 Å), 17.3 Ru–Ru (3.16 Å) and 17.3 Ta–Ta (3.16 Å) bonds per nm², for the two new faces together.", "The slab is bare and stoichiometric. A learned potential (PET-OMat) chose its cut and starting positions, from which r²SCAN relaxed it, with its middle held.", "The values leave out spin–orbit coupling.", "The remaining notes are on the crystal's structure and ground state.", "A real form can lie above another if it is made at high pressure or temperature. DFT can also misrank two forms, as r²SCAN puts rutile above anatase, and hcp Co above bcc.", "The magnetic orders were compared without spin–orbit coupling, which is strong on Ru, and can change which is lowest.", "r²SCAN can give a metal moments that are too large, or that the real one lacks, and can choose the wrong order."], "caution": "Some of these results are doubtful; see the notes after them.", "structure": {"cell": {"a": 3.16}, "sites": [["Ta", "1a", 0, 0, 0], ["Ru", "1b", 0.5, 0.5, 0.5]], "relaxed_in": "r²SCAN", "starting_structure": "a calculated one from the Materials Project", "slab": {"atoms": 28, "thickness_A": 12.8, "surface_cell": {"a": 4.47, "b": 7.74, "gamma": 90.0}}}, "values": {"surface_energy_J_per_m2": null, "work_function_eV": null}, "ground_state": {"method": "r²SCAN", "program": "dft", "energy_above_hull_meV_per_atom": 98, "magnetic_order": "ferromagnetic"}, "notes_on_the_results": {"notes": ["The slab, or the cell that it's set against, may not have kept the crystal's state of spins and orbitals. So its figures are unreliable, and none is given as a value.", "The remaining notes are on the crystal's structure and ground state.", "The crystal lies 98 meV per atom above another structure of this formula, one from our own calculations in space group P2/m."], "on_the_method": {"known_error": "None applies, since it gives no value."}}, "run_times": {"this_property": ["The learned potential PET-OMat, first guess at the structure, which DFT may not use (2 atoms): 11 s on 4 vCPUs (AMD EPYC).", "The learned potential PET-OMat, screening and relaxations of candidate slabs, 3 runs (at most 96 atoms): from 20 s (1 face) to 39 s (7 faces) on 16 vCPUs (AMD EPYC), summing to 79 s.", "r²SCAN relaxation in a fixed cell, 9 runs (spin-polarised, cell with vacuum): from 25 s (14 atoms, 108 k-points, 4 steps) to 2.0 min (28 atoms, 45 k-points, 8 steps) on 16 vCPUs (AMD EPYC), summing to 7.4 min.", "r²SCAN single point, 5 runs (cell with vacuum): from 24 s (10 atoms, 324 k-points, spin-polarised) to 47 s (20 atoms, 169 k-points, spin-polarised) on 16 vCPUs (AMD EPYC), summing to 2.8 min.", "r²SCAN single point, 5 runs (spin-polarised): from 16 s (4 atoms, 3,549 k-points) to 99 s (4 atoms, 3,276 k-points) on 4 vCPUs (AMD EPYC), summing to 3.9 min.", "Together these used 3.3 vCPU-hours.", "These runs were for 5 cuts of its faces together."]}}